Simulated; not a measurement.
{"formula": "BaSr2AlO4F", "space_group": "I4/mcm", "property": "electronic permittivity and Born charges", "method": {"name": "HSE06 perturbation theory, with the ions held, on the structure from r²SCAN", "program": "dft", "known_error": "In our tests of HSE06 on 19 crystals without moments, the electronic permittivity was typically 2% from the measured one, and at worst 35% too low."}, "notes": ["The indices and the reflectance, at normal incidence, hold well below the gap and above the vibrations, and the polarisability is by Clausius and Mossotti's relation. A single permittivity is a mean over directions, and the single index and the reflectance follow from the mean electronic permittivity. The principal indices are listed lowest first, and the birefringence is their spread.", "Tensors have x along a and y in the plane of a and b, and a Born tensor is that of the atom at its site's listed position, with a row for each direction of the field.", "The structure's stability wasn't tested in HSE06.", "The remaining notes are on the crystal's structure and ground state.", "The gap in r²SCAN is typically 20 to 30% too narrow, by our tests."], "structure": {"cell": {"a": 6.901, "c": 11.207}, "sites": [["Ba", "4a", 0, 0, 0.25], ["Sr", "8h", 0.1688, 0.6688, 0], ["Al", "4b", 0, 0.5, 0.25], ["O", "16l", 0.1384, 0.6384, 0.3535], ["F", "4c", 0, 0, 0]], "relaxed_in": "r²SCAN", "starting_structure": "a calculated one from the Materials Cloud three-dimensional crystals database, as copied in the data set Massive Atomic Diversity"}, "values": {"electronic_permittivity": 3.19, "refractive_index": 1.78, "principal_refractive_indices": [1.772, 1.791, 1.791], "birefringence": 0.019, "reflectance_below_the_gap": 0.079, "electronic_polarisability_Å3_per_formula_unit": 13.4, "electronic_permittivity_tensor": [[3.21, 0, 0], [0, 3.21, 0], [0, 0, 3.14]], "born_charges_e": [{"site": "Ba", "mean": 2.63, "tensor": [[2.76, 0, 0], [0, 2.76, 0], [0, 0, 2.35]]}, {"site": "Sr", "mean": 2.49, "tensor": [[2.44, 0.24, 0], [0.24, 2.44, 0], [0, 0, 2.57]]}, {"site": "Al", "mean": 2.41, "tensor": [[2.3, 0, 0], [0, 2.3, 0], [0, 0, 2.64]]}, {"site": "O", "mean": -2.16, "tensor": [[-2.14, -0.12, -0.18], [-0.12, -2.14, -0.18], [-0.14, -0.14, -2.18]]}, {"site": "F", "mean": -1.39, "tensor": [[-1.39, -0.03, 0], [0.03, -1.39, 0], [0, 0, -1.4]]}]}, "ground_state": {"method": "r²SCAN", "program": "dft", "energy_above_hull_meV_per_atom": 0, "magnetic_order": "none"}, "run_times": {"this_property": ["HSE06 single point (18 atoms, 16 k-points): 17 s on 16 vCPUs (AMD EPYC).", "HSE06 DFPT permittivity and Born charges with their ground state (18 atoms, 16 k-points): 4.3 min on 16 vCPUs (AMD EPYC).", "Together these used 73 vCPU-minutes."]}}